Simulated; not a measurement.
{"formula": "SrGa2O4", "space_group": "P2_1/c", "property": "relaxed structure and ground state", "method": {"name": "r²SCANh", "program": "dft", "in_general": "The crystal is relaxed with density functional theory in a plane-wave PAW code, using r²SCANh, a hybrid of r²SCAN with a tenth of exact exchange, with spin. DFT starts from a learned potential's guess (PET-MAD or PET-OMat) where that lies near the starting structure, and from the starting structure too where the guess goes far. A few collinear magnetic orders are tried wherever a moment survives, and the relaxation keeps the starting symmetry unless such an order lowers it. All this is at 0 K, for perfectly ordered crystals, without zero-point energy, spin–orbit coupling, a Hubbard U or long-range dispersion forces. Here r²SCAN relaxes each crystal first and searches its magnetic orders. r²SCANh then relaxes it again on a coarser k-mesh, and its energy is corrected to the usual mesh by the change that r²SCAN shows between the two. That leaves an error of about 2 meV per atom in an insulator, and up to 20 in a metal. Where both functionals give a crystal no moments and a gap of over 0.15 eV, and r²SCAN shows that the coarser mesh displaces its structure, that is corrected in the same way."}, "values": {"volume_Å3_per_atom": 14.27, "density_g_per_cm3": 4.84, "formation_energy_eV_per_atom": -2.478, "band_gap_eV": 4.75, "least_direct_gap_eV": 4.75, "magnetic_order": "none"}, "structure": {"cell": {"a": 8.371, "b": 8.973, "c": 10.666, "beta": 94.01}, "sites": [["Sr", "4e", 0.004, 0.212, 0.3694], ["Sr", "4e", 0.4641, 0.7377, 0.1508], ["Ga", "4e", 0.1779, 0.056, 0.1402], ["Ga", "4e", 0.2201, 0.5644, 0.3696], ["Ga", "4e", 0.2946, 0.1077, 0.6205], ["Ga", "4e", 0.3042, 0.5948, 0.8901], ["O", "4e", 0.021, 0.011, 0.8209], ["O", "4e", 0.1531, 0.2437, 0.076], ["O", "4e", 0.2174, 0.5644, 0.0417], ["O", "4e", 0.2263, 0.7493, 0.293], ["O", "4e", 0.2596, 0.5852, 0.5393], ["O", "4e", 0.2831, 0.0786, 0.2981], ["O", "4e", 0.3509, 0.0587, 0.7857], ["O", "4e", 0.4904, 0.1603, 0.567]], "relaxed_in": "r²SCANh", "starting_structure": "a calculated one from the Materials Project", "before_relaxation": {"space_group": "P2_1/c", "cell": {"a": 8.396, "b": 9.012, "c": 10.71, "beta": 94}, "sites": [["Sr", "4e", 0.0044, 0.2119, 0.3685], ["Sr", "4e", 0.4641, 0.7375, 0.1508], ["Ga", "4e", 0.1777, 0.056, 0.1397], ["Ga", "4e", 0.2207, 0.5647, 0.3697], ["Ga", "4e", 0.2938, 0.1075, 0.6202], ["Ga", "4e", 0.3044, 0.5945, 0.8899], ["O", "4e", 0.0214, 0.0114, 0.8202], ["O", "4e", 0.1514, 0.244, 0.0754], ["O", "4e", 0.2165, 0.5652, 0.0418], ["O", "4e", 0.2265, 0.7496, 0.2922], ["O", "4e", 0.2607, 0.5858, 0.5396], ["O", "4e", 0.2828, 0.0796, 0.2981], ["O", "4e", 0.3519, 0.0588, 0.7857], ["O", "4e", 0.49, 0.1609, 0.5663]]}}, "notes_on_the_results": {"notes": ["Relaxed SrGa₂O₄: space group P2_1/c, 56 atoms in the primitive cell, 14.27 Å³ per atom, 4.84 g/cm³", "Neighbours: Sr1 has 7 O at 2.49 to 3.07 Å [2 more O at 3.46 to 3.50 Å]. Sr2 has 8 O (6 at 2.46 to 2.77 and 2 at 3.14 to 3.20 Å) [2 more O at 3.69 to 3.80 Å]. Ga1, Ga2, Ga3 and Ga4 have 4 O at 1.82 to 1.86 Å [GaO₄ tetrahedron, angles 101 to 123°]. O1, O3, O4 and O6 have 2 Ga at 1.83 to 1.86 Å (112 to 129° apart) and 2 Sr at 2.52 to 2.85 Å. O2 has 2 Ga at 1.82 Å (121° apart) and 1 Sr at 2.49 Å. O5, O7 and O8 have 2 Ga at 1.83 to 1.85 Å (118 to 133° apart) and 2 Sr (1 at 2.46 to 2.57 and 1 at 3.07 to 3.20 Å). The shortest Ga–Ga distance is 3.06 Å, Sr–Ga 3.25 Å and Sr–Sr 3.92 Å.", "Formation energy: −2.478 eV per atom, from fcc Sr (space group Fm-3m, ferromagnetic in the lowest state that our search found in r²SCANh, unlike the real metal; the moments lower it by about 15 meV per atom), α-Ga (space group Cmce) and O₂ molecules.", "Magnetism: no moments.", "r²SCAN had relaxed the crystal to 14.35 Å³ per atom.", "Band gap (r²SCANh): 4.75 eV, direct, at Γ. On this structure r²SCAN's gap is 3.89 eV, and direct."]}, "run_times": {"this_calculation": ["The learned potential PET-MAD, first guess at the structure, which DFT may not use (56 atoms): 24 s on 4 vCPUs (Intel Xeon).", "r²SCAN single point, 3 runs (56 atoms): from 17 s (12 k-points, spin-polarised) to 22 s (54 k-points) on 16 vCPUs (AMD EPYC), summing to 59 s.", "r²SCAN single point (56 atoms, 4 k-points): 36 s on 4 vCPUs (Intel Xeon).", "r²SCAN relaxation (56 atoms, 12 k-points, 4 steps): 18 s on 16 vCPUs (AMD EPYC).", "r²SCANh relaxation (56 atoms, 4 k-points, 4 steps): 42 s on 32 vCPUs (Intel Xeon).", "r²SCAN single point with band energies, 2 runs (56 atoms, 12 k-points): 26 s (bands at 5 k-points) and 1.7 min (bands at 59 k-points) on 16 vCPUs (AMD EPYC).", "r²SCANh single point (56 atoms, 8 k-points): 28 s on 32 vCPUs (AMD EPYC).", "Together these used 95 vCPU-minutes."]}}